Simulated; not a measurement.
{"formula": "CaMgSnF6", "space_group": "P312", "property": "spin–orbit splittings at the band edges", "method": {"name": "r²SCAN with spin–orbit coupling", "program": "dft", "known_error": "In our tests on 11 semiconductors with no atom heavier than tellurium, r²SCAN's split-off energies were typically 5% under the measured ones (in Carrier and Wei, arXiv:cond-mat/0403409), while its gaps are usually too narrow, and its spin splittings have had only one test against measurement (Sakano et al., arXiv:1205.3005)."}, "notes": ["The bands, and so the gap, were made self-consistent with spin–orbit coupling, with no atom moved.", "Coordinates of k are in the reciprocal axes of the conventional cell.", "The remaining notes are on the crystal's structure and ground state.", "The gap of a halide in r²SCAN is typically 25 to 35% too narrow, by our tests."], "structure": {"cell": {"a": 5.619, "c": 4.939}, "sites": [["Ca", "1a", 0, 0, 0], ["Mg", "1c", "1/3", "2/3", 0], ["Sn", "1f", "2/3", "1/3", 0.5], ["F", "6l", 0.0376, 0.3654, 0.2215]], "relaxed_in": "r²SCAN", "starting_structure": "a calculated one from the Alexandria database"}, "values": {"r²SCAN_gap_without_the_coupling_eV": 4.48, "r²SCAN_gap_with_the_coupling_eV": 4.44, "valence_top_at": "near k = (0.67, −0.33, 0.18)", "conduction_bottom_at": "A", "valence_spin_splitting_meV": 1, "conduction_spin_splitting_meV": 0, "conduction_spin_splitting_coefficient_α_eV_Å": "under 0.05"}, "ground_state": {"method": "r²SCAN", "program": "dft", "energy_above_hull_meV_per_atom": 123, "magnetic_order": "none"}, "notes_on_the_results": {"notes": ["Without the coupling, neither edge is a threefold level that lies clear of the other bands, so no split-off energy is given.", "Spins at the valence edge: the band's two branches lie within 1 meV of each other. The edge is a valley away from the k-points at which time reversal makes them meet, so it has no Rashba coefficient.", "Spins at the conduction edge: the band's two branches lie within 1 meV of each other. Near A they have no splitting that is linear in k, or one with a coefficient under 0.05 eV Å."]}, "run_times": {"this_property": ["r²SCAN+SOC single point with band energies (9 atoms, 80 k-points, with a search for the band edges): 24 s on 16 vCPUs (AMD EPYC)."]}}